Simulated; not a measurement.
{"series": "Capture at the levels of Zn_Ga–v_Ga in zinc-blende GaAs", "what_changes": "the charge", "about": "These values are gathered from the members' own records, and the series may have further members that aren't given here. A pair of members is compared in the methods that have both. The methods disagree on it if two put it in opposite orders, each by more than any stated margin, and it's otherwise too close to tell if one is within that margin. Signs are counted likewise. A percentage is null where the mean size is within the margin. Agreement between methods doesn't show that they're right.", "quantities": [{"quantity": "the level above the valence band, in eV", "methods_and_checks": ["DFT, in supercells of 120 to 224 sites, with the screened hybrid HSE06, r²SCAN with 1/ε∞ of exact exchange (DD-r²SCAN), the middle-range hybrid HISS and plain r²SCAN. Each has its own band edges and its own curves, along the line between the two charges' minima. A small v is a vacancy. HSE06's levels passed their lab check, missing 55 measured ones, mostly in Si, Ge and GaN, by 0.13 eV on average (10% of the gap), while HISS's and r²SCAN's failed it. HSE06's differences within a host missed by 0.14 eV, nearly their own mean size, its only three in oxides were about 0.4 eV too shallow, and no gate oxide or silicon nitride was checked."], "members": [{"member": "(-1/-2)", "note": "Its own record has further notes. The search for starts, in HSE06 or r²SCAN, met a state well under its own lowest Zn_Ga–v_Ga(-1), at this charge or another, in which the host had rearranged further or another defect had formed. That state wasn't taken as a start. The search for starts, in HSE06 or r²SCAN, met a state well under its own lowest Zn_Ga–v_Ga(-2), at this charge or another, in which the host had rearranged further or another defect had formed. That state wasn't taken as a start.", "HSE06": 0.51, "DD-r²SCAN": 0.53, "HISS": 0.69}, {"member": "(-2/-3)", "note": "Its own record has further notes. The search for starts, in HSE06 or r²SCAN, met a state well under its own lowest Zn_Ga–v_Ga(-2), at this charge or another, in which the host had rearranged further or another defect had formed. That state wasn't taken as a start.", "HSE06": 0.72, "DD-r²SCAN": 0.56, "HISS": 0.76}], "agreement": {"margin": 0.03, "all methods": {"on_each_member's_sign": {"disagree": 0}, "on_each_pair's_order": {"agree": 0, "disagree": 0}}, "DD-r²SCAN against HSE06": {"on_each_member's_sign": {"disagree": 0}, "on_each_pair's_order": {"agree": 0, "disagree": 0}, "mean_difference": -0.07, "mean_absolute_difference_as_percent_of_the_mean_size": 14.6, "mean_absolute_difference_in_changes_between_members_as_percent_of_their_mean_size": 85.7}, "HISS against HSE06": {"on_each_member's_sign": {"disagree": 0}, "on_each_pair's_order": {"disagree": 0}, "mean_difference": 0.11, "mean_absolute_difference_as_percent_of_the_mean_size": 17.9, "mean_absolute_difference_in_changes_between_members_as_percent_of_their_mean_size": 66.7}}}, {"quantity": "the mean of the two charges' relaxation energies, in eV", "methods_and_checks": ["DFT, in supercells of 120 to 224 sites, with the screened hybrid HSE06, r²SCAN with 1/ε∞ of exact exchange (DD-r²SCAN), the middle-range hybrid HISS and plain r²SCAN. Each has its own band edges and its own curves, along the line between the two charges' minima. A small v is a vacancy. These missed their lab check: 20 in HSE06, mostly in GaN, were too large by 0.17 eV on average (53% of their mean), as an offset and not a factor, though changes within a host were good to 28%."], "members": [{"member": "(-1/-2)", "note": "Its own record has further notes. HSE06's and DD-r²SCAN's rest on an extended curve."}, {"member": "(-2/-3)", "note": "Its own record has further notes."}]}, {"quantity": "the classical barrier to capturing an electron, in eV, where the level is in the gap and the curves give one under 2.5", "methods_and_checks": ["DFT, in supercells of 120 to 224 sites, with the screened hybrid HSE06, r²SCAN with 1/ε∞ of exact exchange (DD-r²SCAN), the middle-range hybrid HISS and plain r²SCAN. Each has its own band edges and its own curves, along the line between the two charges' minima. A small v is a vacancy. These missed their lab check: half of 16 in HSE06 were 0.12 to 2.3 eV where the measured activation energy is under 0.09, so a high one doesn't show that the real capture is slow."], "members": [{"member": "(-1/-2)", "note": "Its own record has further notes. HSE06's, DD-r²SCAN's and HISS's rest on an extended curve."}, {"member": "(-2/-3)", "note": "Its own record has further notes.", "HSE06": 0.03, "DD-r²SCAN": 0.01, "HISS": 0.01}]}]}